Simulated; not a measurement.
{"material": "amorphous Sb₂₇As₂₀Te₅₃", "nominal_atomic_percent": {"As": 20.0, "Sb": 27.0, "Te": 53.0}, "how_its_cells_were_made": "A learned potential (a NEP) cooled 6 melts of about 100 atoms (starting temperature 1200 K) at 0.7 to 2.1 K/ps, under 0.3 GPa, and another, PET-MAD, annealed them. VASP, in r²SCAN+rVV10 without spin, then relaxed each glass's atoms and volume at 0 K. The melts were cooled under a load, which was chosen to bring six trial glasses near their measured densities. So fast a quench leaves more disorder than a real glass has, and the composition may really crystallise or unmix.", "cell": "Number 3 of 6. One cell's values scatter about the glass's.", "atoms_in_the_cell": {"As": 20, "Sb": 26, "Te": 52}, "structure": {"method": "A learned potential's quench, last relaxed in r²SCAN+rVV10 by our DFT code.", "cubic_cell_side_angstrom": 14.853, "positions_angstrom": {"As": [[12.5, 0.28, 5.39], [4.63, 13.0, 1.48], [14.3, 10.71, 13.64], [8.89, 4.37, 1.76], [8.16, 4.53, 10.47], [13.56, 2.53, 11.41], [3.72, 6.18, 1.64], [10.11, 2.99, 10.03], [12.33, 12.03, 13.05], [13.19, 14.36, 12.87], [12.08, 9.35, 3.31], [2.19, 7.69, 7.33], [8.86, 11.23, 14.57], [12.46, 5.83, 10.63], [2.47, 13.09, 4.54], [10.31, 13.14, 10.72], [10.31, 6.94, 11.06], [4.07, 14.56, 3.35], [11.6, 3.91, 11.83], [1.96, 5.26, 4.34]], "Sb": [[8.53, 8.74, 0.65], [5.47, 5.85, 5.54], [0.42, 11.07, 11.03], [3.94, 13.75, 9.78], [8.2, 13.59, 9.04], [4.61, 0.34, 14.78], [7.54, 2.81, 4.27], [7.56, 5.63, 14.56], [1.03, 7.87, 4.72], [9.05, 10.57, 11.97], [12.16, 9.47, 6.03], [13.31, 11.78, 3.19], [7.23, 13.12, 1.98], [12.17, 12.99, 8.77], [1.29, 5.64, 0.43], [8.3, 9.43, 8.81], [2.72, 10.03, 1.87], [8.98, 7.37, 4.76], [0.71, 4.38, 11.41], [10.71, 1.06, 2.05], [3.32, 2.08, 6.95], [11.48, 9.03, 12.28], [3.51, 9.38, 9.15], [5.1, 11.26, 12.97], [4.67, 2.99, 11.65], [4.32, 11.87, 6.07]], "Te": [[13.31, 0.45, 1.17], [4.38, 5.82, 12.08], [0.97, 12.54, 14.76], [14.45, 11.1, 5.72], [1.76, 8.5, 11.21], [3.66, 9.06, 4.43], [10.65, 5.9, 2.99], [7.81, 3.35, 12.8], [10.19, 7.38, 8.46], [5.38, 14.37, 7.34], [6.4, 8.78, 6.86], [9.53, 9.96, 3.27], [11.52, 4.01, 8.02], [6.99, 13.42, 13.26], [5.71, 11.38, 10.21], [2.52, 1.83, 9.88], [13.94, 6.35, 12.81], [11.1, 12.35, 0.51], [14.8, 7.35, 8.63], [2.02, 11.92, 8.45], [10.89, 3.35, 0.42], [6.59, 0.38, 11.09], [2.5, 1.08, 1.73], [10.91, 7.54, 14.64], [12.88, 10.34, 9.51], [6.66, 11.69, 4.37], [10.78, 0.38, 12.23], [14.31, 14.02, 10.47], [11.34, 2.45, 4.42], [5.37, 6.98, 9.71], [1.1, 4.03, 6.52], [4.71, 3.29, 4.3], [1.69, 3.17, 13.76], [14.56, 0.33, 3.72], [4.19, 8.31, 0.15], [6.25, 3.07, 9.25], [1.51, 14.78, 6.32], [5.15, 4.31, 0.47], [9.39, 0.82, 7.52], [11.08, 13.2, 4.28], [2.74, 13.18, 12.65], [9.61, 11.48, 7.33], [13.24, 1.95, 8.85], [0.36, 8.49, 1.86], [6.96, 1.16, 1.53], [7.88, 0.13, 5.3], [6.74, 6.89, 3.16], [13.3, 6.8, 6.3], [3.38, 5.5, 8.22], [7.1, 8.67, 12.7], [7.95, 4.75, 6.45], [0.14, 4.38, 2.68]]}}, "density": {"method": "The volume that VASP's r²SCAN+rVV10 gave after the learned potential's quench.", "known_error": "It was about 4% under the measured density in 32 chalcogenide glasses and films.", "g_per_cm3": 5.73}, "thermal_conductivity": {"method": "Calculated by the harmonic theory of Allen and Feldman, in r²SCAN+rVV10 without spin, by our plane-wave PAW DFT code. That relaxed the cell's atoms again at its volume, to 0.003 eV/Å, and found its force constants by perturbation theory, at 300 eV and Γ. They were interpolated to 4×4×4 wavevectors. The long-ranged forces of the Born charges are left out in this cell, where the filled and empty levels at that k-point, which may be a defect's, lie within 0.5 eV, and the levels there are smeared by 0.05 eV. A mode's diffusivity sums its couplings to the others by the heat flux, and we gave that sum's delta function a Gaussian's standard deviation of 0.29 meV, which is four spacings of the lower half of the modes. The modes have Bose–Einstein statistics, and the structure is frozen at every temperature. Anharmonicity, the long free paths of sound waves, any electrons' heat and a film's interfaces are left out.", "known_error": "It usually reads low, and it failed its check on changes. For about 35 chalcogenide glasses and films at room temperature, it gave a median of about 0.75 of the measured value, and 0.6 to 1.15 for eight in ten. Most bulk selenides read about 0.7, as did Ge₂Sb₂Te₅, the best-measured film, while one laboratory's films and two Te-rich glasses mostly read high. It followed the changes among bulk Ge–Ga–Se glasses, but among like tellurides it did worse than assuming none. Other temperatures are unchecked, and many such glasses soften or crystallise below 600 K.", "at_300_k_w_per_m_k": 0.14, "along_x_y_and_z_at_300_k_w_per_m_k": [0.131, 0.148, 0.141], "by_temperature_w_per_m_k": {"100 K": 0.132, "150 K": 0.137, "200 K": 0.139, "250 K": 0.139, "300 K": 0.14, "400 K": 0.14, "500 K": 0.141, "600 K": 0.141}}, "notes_on_the_results": {"remarks": ["1 of the 6 melts showed Bragg peaks at first, and ended amorphous only when cooled again, faster."]}, "run_times": ["r²SCAN+rVV10 relaxation, perturbation theory and Allen–Feldman sums in our DFT code (98 atoms): 1,090 s on 16 vCPUs (AMD EPYC)."]}